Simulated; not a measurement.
{"formula": "V3N2", "space_group": "R-3c", "property": "Raman spectrum", "method": {"name": "harmonic modes at Γ, from force constants by perturbation theory in r²SCAN", "program": "The DFT code, with our own scripts for the modes and their symmetries", "known_error": "In our tests on 8 metals, half of 23 measured Raman lines were met within 2.1%, but three were 13 to 15% off."}, "notes": ["Only a few kinds of bond are examined in naming a mode's motion, so it may also stretch others.", "The lines' areas aren't calculated.", "The k-points can move a metal's low modes far: in our tests a denser mesh raised one by half in one metal, and made a large imaginary one real in another."], "caution": "Some of these results are doubtful; see the notes after them.", "structure": {"cell": {"a": 4.858, "c": 14.26}, "sites": [["V", "18e", 0.3228, 0, 0.25], ["N", "12c", 0, 0, 0.1584]], "relaxed_in": "r²SCAN", "starting_structure": "a calculated one, made by putting other elements into a structure from the Materials Project or the Crystallography Open Database and relaxing it with the learned potential PET-OMat"}, "values": {"lines_allowed_by_symmetry": 7, "strongest_line_cm-1": null, "strongest_line_percent_of_area": null, "strongest_line_efficiency_1e-9_per_cm_per_sr": null, "total_efficiency_1e-9_per_cm_per_sr": null, "lines": [{"frequency_cm-1": 220, "symmetry": "Eg", "kinetic_energy_and_motion": "V 99%"}, {"frequency_cm-1": 263, "symmetry": "Eg", "kinetic_energy_and_motion": "V 99%"}, {"frequency_cm-1": 273, "symmetry": "Eg", "kinetic_energy_and_motion": "V 88%"}, {"frequency_cm-1": 307, "symmetry": "A1g", "kinetic_energy_and_motion": "V 94%"}, {"frequency_cm-1": 596, "symmetry": "Eg", "kinetic_energy_and_motion": "N 91%; stretches V–N"}, {"frequency_cm-1": 632, "symmetry": "A1g", "kinetic_energy_and_motion": "N 94%; stretches V–N"}, {"frequency_cm-1": 637, "symmetry": "Eg", "kinetic_energy_and_motion": "N 96%; stretches V–N"}], "optical_modes_by_where_symmetry_allows_them": {"Raman": "2A1g + 5Eg", "infrared": "2A2u + 4Eu", "neither Raman nor infrared": "2A1u + 3A2g"}}, "ground_state": {"method": "r²SCAN", "program": "dft", "energy_above_hull_meV_per_atom": 47, "magnetic_order": "none"}, "notes_on_the_results": {"notes": ["In r²SCAN the crystal has no gap, so any laser would be in resonance.", "A separate calculation of its harmonic spectrum, by frozen waves, found no imaginary mode at its own wavevectors."]}, "run_times": {"this_property": ["r²SCAN DFPT Γ-point phonons with their ground state (10 atoms, 1,024 k-points): 7.2 min on 16 vCPUs (AMD EPYC)."]}}